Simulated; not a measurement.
{"formula": "NaSrCeF6", "space_group": "P3", "property": "magnetic ground state among collinear orders", "method": {"name": "r²SCAN+U (U = 1 eV on Ce)", "program": "dft", "known_error": "On oxides and halides of Ce and uranium we have tested it on only two measured magnets, which are too few to give its error."}, "notes": ["The moments are spins alone, and a site's is that within a sphere whose radius is about 0.4 of its atom's shortest bond.", "The electrons with a U may settle in several states, and this is the lowest that a search found in this cell. The moment on Ce is the spin alone, without the orbital moment, which opposes the spin and is usually larger.", "In our tests on UO₂, CeO₂ and CeF₃, the gap in r²SCAN+U was about 1 to 3 eV too narrow (against the measured gaps in Chen and Kaltsoyannis, J. Phys. Chem. C 126, 11426, 2022; Lukens et al., Chemical Science, 2023; and Itoh et al., Journal of Luminescence, 2009)."], "caution": "Some of these results are doubtful; see the notes after them.", "structure": {"cell": {"a": 6.173, "c": 3.802}, "sites": [["Na", "1a", 0, 0, 0], ["Sr", "1b", "1/3", "2/3", 0.2383], ["Ce", "1c", "2/3", "1/3", 0.7196], ["F", "3d", 0.0742, 0.6968, 0.7359], ["F", "3d", 0.3926, 0.0961, 0.2225]], "relaxed_in": "r²SCAN+U (U = 1 eV on Ce)", "starting_structure": "a calculated one, made by putting other elements into a structure from the Materials Project or the Crystallography Open Database and relaxing it with the learned potential PET-OMat"}, "values": {"magnetic_order": "antiferromagnetic", "kind_of_order_is_decided_in_this_method": false, "net_moment_μB_per_formula_unit": 0.0, "site_moments_μB": {"Ce": [0.95, -0.95]}, "list_of_orders": [{"order": "the ground state's order (spins opposed in all of the Ce–Ce pairs at 3.80 Å and none at 6.17 Å)", "energy_meV_per_magnetic_atom": -0.3}, {"order": "spins opposed in all of the Ce–Ce pairs at 3.80 Å and 2/3 at 6.17 Å", "energy_meV_per_magnetic_atom": -0.3}, {"order": "spins opposed in half of the Ce–Ce pairs at 3.80 Å and 2/3 at 6.17 Å", "energy_meV_per_magnetic_atom": -0.2}, {"order": "spins opposed in none of the Ce–Ce pairs at 3.80 Å and 2/3 at 6.17 Å", "energy_meV_per_magnetic_atom": 0.0}, {"order": "parallel spins", "energy_meV_per_magnetic_atom": 0}]}, "ground_state": {"method": "r²SCAN+U", "program": "dft", "energy_above_hull_meV_per_atom": 0}, "notes_on_the_results": {"notes": ["By their coarse meshes of k-points, the list's energies can be several meV off.", "The lowest orders that were compared lie within 1 meV per magnetic atom of each other, so in this method the crystal would order only below about 10 K, if at all, unless other pairs of spins couple more strongly.", "The magnetic order is undecided, since the lowest states are too close to rank with confidence. One of them has a net moment of 1.0 μB per formula unit, and the values are for another. Spins are opposed in all of the Ce–Ce pairs at 3.80 Å. The spins form alternating (001) layers, 3.8 Å apart.", "This is the lowest state found from seven collinear starts. The list's distances and energies, per Ce, are from rougher runs with fewer k-points, on the structure relaxed from parallel spins. With the full k-points, and relaxed only where that promised a gain, this state lies 0.3 meV per Ce below parallel spins. Relaxing this order promised next to no gain, so its structure is the one to which the parallel start relaxed. The gap depends on the order: in r²SCAN+U and on the same k-points, another state, with a net moment of 1.0 μB per formula unit, has a gap that is 0.10 eV narrower. The list leaves out the state without moments, which lies at +957."]}}